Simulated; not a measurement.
{"formula": "BPO4", "space_group": "I-4", "property": "point defect", "of": {"defect": "O vacancy"}, "method": {"name": "HSE06 supercell at one k-point, with the atoms held where r²SCAN left them after a search in PBEsol, and corrected for its size", "program": "VASP 6.6.1, with our DFT code for the band gap and the permittivities, and pydefect 0.10.1 for the correction", "known_error": "Seven anion vacancies' levels were 0.5 eV from measured ones on average."}, "notes": ["Charges from +2 to −4 were calculated, in a supercell of 78 atoms whose images lie 9.7 Å apart. There, at one mean-value k-point, away from Γ, VASP relaxed 20 defect structures with PBEsol, and then, with r²SCAN, the best at each charge that the defect held. A relaxation stops, often at its first step in the second functional, once it is predicted to gain under 4 meV more in the first or 8 meV in the second, and that gain is counted. One that runs out of steps may have up to 50 meV left. The size correction (after Kumagai and Oba) uses a static permittivity of 4.6 to 5.1 by axis.", "Only the nearest neighbours are listed, so longer bonds may be left out.", "The remaining notes are on the crystal's structure and ground state.", "The gap in r²SCAN is typically 20 to 30% too narrow, by our tests."], "caution": "Some of these results are doubtful; see the notes after them.", "values": {"host_band_gap_eV": 9.52, "stable_charges": null, "transition_levels": [{"charges": "+2/+1", "above_valence_band_eV": 2.29, "below_conduction_band_eV": 7.23}, {"charges": "+1/0", "above_valence_band_eV": 2.67, "below_conduction_band_eV": 6.85}, {"charges": "0/-2", "above_valence_band_eV": null, "below_conduction_band_eV": null}]}, "structure": {"cell": {"a": 4.351, "c": 6.66}, "sites": [["B", "2a", 0, 0, 0], ["P", "2c", 0, 0.5, 0.25], ["O", "8g", 0.1387, 0.2414, 0.1231]], "relaxed_in": "r²SCAN", "starting_structure": "a measured one from the Crystallography Open Database"}, "ground_state": {"method": "r²SCAN", "program": "our DFT code", "energy_above_hull_meV_per_atom": 0, "magnetic_order": "none"}, "notes_on_the_results": {"notes": ["VASP then ran HSE06 on seven of the defect's structures and on the perfect cell, with the atoms held. Those are the states that were stable in r²SCAN or might become so, and the hybrid hasn't tested any other charge. The valence-band top is the perfect cell's highest level, moved by r²SCAN's step from its k-point to the true top, and the gap of 9.5 eV is HSE06's by our DFT code.", "The study in r²SCAN has these doubts. At a charge of −2, but for the move of the conduction-band bottom to HSE06's, electrons are bound hardly more deeply than in the perfect crystal, if at all, and may lie on the host. So that charge isn't counted. A charge more negative than −2 would be unusual for this defect, and isn't counted. Whether a charge more negative than 0 is stable isn't known, since that turns on an energy that this method can't give. The hybrid ran only on its structures, so a level beside a charge of −2 and −3 isn't settled here either.", "As the Fermi level rises through the gap, the defect's charge seems to go from +2 to +1, then 0, then −2, then −3. (+2/+1) lies 2.29 eV above the valence-band top and 7.23 eV below the conduction-band bottom. (+1/0) lies 2.67 eV above the valence-band top and 6.85 eV below the conduction-band bottom. (0/−2) isn't settled, and came out 7.49 eV above the valence-band top and 2.03 eV below the conduction-band bottom. It takes more than one electron at once (negative U), and there the charge −1 lies 0.65 eV higher. (−2/−3) isn't settled, and came out 9.34 eV above the valence-band top and 0.18 eV below the conduction-band bottom.", "Counting from the valence-band top, the study from r²SCAN's energies, in the same gap, has (+2/+1) at 2.28 eV; (+1/0) at 2.83 eV; (0/−2) at 7.47 eV; (−2/−3) at 9.14 eV. Not all of that study's levels are settled.", "At a charge of +2, its nearest B (at first 1.46 Å away) moves about 0.5 Å outwards, and its nearest P (at first 1.53 Å away) moves about 0.6 Å outwards. At a charge of +1, with one unpaired electron and 65% of the atoms' spin on one P and one O, its nearest B (at first 1.46 Å away) moves about 0.45 Å outwards, and its nearest P (at first 1.53 Å away) moves about 0.1 Å outwards. At a charge of 0, its nearest B (at first 1.46 Å away) moves about 0.2 Å inwards, and its nearest P (at first 1.53 Å away) moves about 0.3 Å inwards. At a charge of −2, one O atom nearby moves 1.3 Å away from the site, and then has 1 B at 1.43 Å and 1 P at 1.69 Å, while one other O atom moves 0.8 Å away from the site. At a charge of −3, with one unpaired electron and 45% of the atoms' spin on one P, one O atom nearby moves 1.1 Å away from the site, and then has 1 B at 1.40 Å and 1 P at 1.76 Å, while one other O atom moves 0.9 Å.", "That near the conduction-band bottom, and at so high a charge, (−2/−3) may not lie in the gap at all, given the error of the correction for the cell's size. At a charge of −3 the defect has more electrons than its kind usually holds. The extra electrons may be trapped on the host's atoms beside it, and no run shows whether they would be lower if trapped far away.", "HSE06 often makes so wide a gap too narrow, by a few tenths of an eV or, in the widest, by over 2 eV, so levels may lie further from one edge or both than is given, and one just inside the true gap may be missed."]}, "run_times": {"this_property": ["Our DFT code, r²SCAN single point (6 atoms, 144 k-points): 3 s on 4 vCPUs (AMD EPYC).", "Our DFT code, HSE06 single point with band energies (6 atoms, 75 k-points, bands at 4 k-points): 16 s on 16 vCPUs (AMD EPYC).", "Our DFT code, r²SCAN single point with band energies (6 atoms, 7×7×7 k-mesh, bands at 4 k-points): 8 s on 4 vCPUs (AMD EPYC).", "Our DFT code, r²SCAN DFPT Γ-point phonons, permittivity and Born charges with their ground state (6 atoms, 144 k-points, further k-points of its own for the field's response): 12 s on 4 vCPUs (AMD EPYC).", "pydefect, finite-size charge corrections, 28 runs: 2 to 3 s each on 4 vCPUs, summing to 57 s.", "Its runs, timed or not, include those on the perfect crystal, and the semilocal search for the defect's structures."]}}